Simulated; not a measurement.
{"formula": "La4Ag3Sn", "space_group": "I4/mmm", "property": "orbital make-up of the electronic states", "method": {"name": "r²SCAN, with Löwdin's projections of the states", "program": "our DFT code", "known_error": "In our tests on 61 crystals, our DFT code and VASP agreed within 0.05 eV on a centre and 1 point on a share nine times in ten, but another choice of orbitals often changes a share by 10 to 60% of itself, and typically moves a centre by 0.1 eV, or by 0.3 for an early metal's d and 0.7 for a metal's p."}, "notes": ["Our DFT code projects the states on free atoms' orbitals, made orthogonal by Löwdin's method, and our own script averages over energy, so counts and shares are approximate.", "A shell's centre is the mean energy of the middle 80% of its filled states, over all its element's atoms, and its marks are the means around their 10% and 90% points. Its count includes its share of the bonds, so a formally empty shell has one too.", "Energies are from the Fermi level, and states are counted down to −12 eV, or −17 for La 5d, Sn 5s and Sn 5p. A shell may have gaps between its marks, so its centre is a mean and needn't be a level. Weight in a distant band can pull a mark far out, and the centre too.", "Densities of states are of both spins, and are converged to about 5%, except beside narrow peaks and in dips. Those at the Fermi level are averaged over about 0.1 eV, so beside a steep edge they take in its tail.", "The rest of the states lies in shells that aren't named, such as most elements' outer s, or in no orbital, as between the atoms. Most metals' empty p shells aren't projected on, so their neighbours' counts and shares take in part of that weight.", "The d shell of La is wide enough to take in part of the neighbours' states, so its weight in the filled states and at the Fermi level can be too high.", "The f shell of La is empty in the free atom, so its count is mixed in from other states, and its weight in the filled states and at the Fermi level depends much on the projection.", "These states are calculated without spin–orbit coupling, which would split Sn 5p."], "caution": "The crystal's structure or ground state is in some doubt; see the notes after the results.", "structure": {"cell": {"a": 5.448, "c": 15.479}, "sites": [["La", "8g", 0, 0.5, 0.127], ["Ag", "2a", 0, 0, 0], ["Ag", "4e", 0, 0, 0.2455], ["Sn", "2b", 0, 0, 0.5]], "relaxed_in": "r²SCAN", "starting_structure": "a calculated one from the Alexandria database"}, "values": {"filled_shells": {"La 5d": {"electrons_per_atom": 2.2, "centre_eV": -1.74, "lower_mark_eV": -4.9, "upper_mark_eV": -0.2}, "La 4f": {"electrons_per_atom": 0.1, "centre_eV": -1.4, "lower_mark_eV": -4.9, "upper_mark_eV": -0.2}, "Ag 4d": {"electrons_per_atom": 9.7, "centre_eV": -4.95, "lower_mark_eV": -5.2, "upper_mark_eV": -4.7}, "Sn 5s": {"electrons_per_atom": 1.4, "centre_eV": -7.27, "lower_mark_eV": -7.5, "upper_mark_eV": -5.6}, "Sn 5p": {"electrons_per_atom": 2.9, "centre_eV": -1.78, "lower_mark_eV": -3.4, "upper_mark_eV": -0.6}}, "states_at_the_fermi_level_per_eV_per_atom": 0.88, "mean_states_per_eV_per_atom_in_ranges_from_the_fermi_level": {"−1.5 to 0 eV": 0.61, "−0.3 to 0 eV": 0.96, "0 to 0.3 eV": 0.92, "0 to 1.5 eV": 1.26}, "shares_at_the_fermi_level_percent": {"La 5d": 76, "La 4f": 5, "Sn 5p": 5, "Ag 4d": 3, "the rest": 11}, "states_at_the_fermi_level_per_eV_per_atom_of_its_element": {"La 5d": 1.33, "La 4f": 0.089, "Ag 4d": 0.079, "Sn 5s": 0.021, "Sn 5p": 0.34}}, "ground_state": {"method": "r²SCAN", "program": "our DFT code", "energy_above_hull_meV_per_atom": 47, "magnetic_order": "ferromagnetic", "kind_of_order_is_decided_in_this_method": false}, "notes_on_the_results": {"notes": ["Within 1.5 eV of the Fermi level the density of states, per eV and atom and averaged over about 0.1 eV, is highest (2.70) at the upper end of that range. Within 1.5 eV of the Fermi level it is lowest (0.34) at −1.30 eV.", "The remaining notes are on the crystal's structure and ground state.", "The magnetic order is undecided, since a rougher run with opposed spins, which are slight within the atomic spheres, ended near or below parallel spins and wasn't followed up. DFT often gives a metal weak moments that the real one lacks, so this one's may not be real."]}, "run_times": {"this_property": ["Our DFT code, r²SCAN single point with density of states, 2 runs (8 atoms, 13×13×13 k-mesh for the density of states, spin-polarised): 57 s (7×7×7 k-mesh) and 99 s (11×11×11 k-mesh) on 16 vCPUs (AMD EPYC)."]}}